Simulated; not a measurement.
{"material": "amorphous Zr₅₆Zn₃₅Al₉ oxide", "family": "optical oxide films and glasses", "design": {"base": "Zr", "second": "Zn", "second_percent": 35, "third": "Al", "third_percent": 9, "fourth": null, "fourth_percent": 0}, "nominal_atomic_percent": {"Al": 3.45, "O": 61.61, "Zn": 13.44, "Zr": 21.5}, "method": "One cell of this glass, which learned potentials quenched from the melt and DFT then relaxed. One cell's values scatter about the glass's. Springs kept the hot anions from pairing. So fast a quench leaves more disorder than a real glass has, and the composition may really crystallise or unmix. VASP then calculated the cells in r²SCAN+rVV10 at one k-point, without spin. A cell counts as relaxed if no force is over 0.15 eV/Å. A learned potential proposes how the ions follow a strain or a field, and directions in which it slides are pinned. That can leave one cell's modulus a fifth too high. The moduli are Voigt's averages, an upper bound. Neighbours are counted within 1.32 times the cation's usual distance to its three nearest anions, and their means are over the cations. The mean bond length averages each kind of bond's median. The formation energy is from the elements' crystals and molecules, whose runs had their own cutoff and k-meshes, with no correction. The electrons' responses are plain r²SCAN's. The spectrum is of independent electrons on a finer mesh, with the empty bands raised by HSE06's shift. Tauc's line is fitted where α is 30,000 to 200,000 per cm, and no gap is given where it ends well below the cells' lowest transitions. The index is at 633 nm, from ε∞ in a finite field, with that spectrum's dispersion.", "check_against_measurements": {"summary": "Against measurements on dense films and bulk glasses of oxides and oxynitrides, this method's mean error, and its root-mean-square error in a change, were: density 1% low and 5% (45 cases); Young's modulus 18% low and 21% (29 cases); index 1% high and 3% (34 cases); dielectric constant κ 3% low and 37% (76 cases); Tauc gap 13% low and 23% (31 cases, and 1 with no value). Over amorphous materials of all sorts, they were 1% high and 2% for 50 bond lengths, and 1% high and 13% for 53 coordination numbers. No formation energy or thermal conductivity was compared.", "properties": {"density": {"bar": "met", "least_change_taken_as_resolved": "12%"}, "Young's modulus": {"bar": "missed, with an error in a change of 21% (23% among films), against a bar of 11% and 64% for predicting no change", "least_change_taken_as_resolved": "26%"}, "refractive index": {"bar": "missed, with an error in a change of 4.1% among films, against a bar of 3.5% and 19% for predicting no change", "least_change_taken_as_resolved": "7%"}, "dielectric constant κ": {"bar": "missed, with an error in a change of 37% (45% among films), against a bar of 15% and 90% for predicting no change", "least_change_taken_as_resolved": "57%"}, "Tauc gap": {"bar": "missed, with an error in a change of 23%, against a bar of 9% and 39% for predicting no change", "least_change_taken_as_resolved": "26%"}, "mean bond length": {"bar": "missed, with an error in a change of 2.7% among films, against a bar of 2% and 22% for predicting no change", "least_change_taken_as_resolved": "4%"}, "mean coordination number": {"bar": "missed, with an error in a change of 13% (15% among films), against a bar of 10% and 69% for predicting no change", "least_change_taken_as_resolved": "17%"}}}, "known_limit": "In the comparison with measurements, five of nine films with much La or Zr had a calculated κ of 1.6 to 1.8 times the measured one, though two of LaLuO₃ had a third too little. So a rise in κ that comes from adding either may not be real.", "atoms_in_the_cell": {"Al": 4, "O": 61, "Zn": 13, "Zr": 21}, "density_g_per_cm3": 5.369, "youngs_modulus_gpa": 139.287, "mean_coordination": 5.711, "mean_bond_length_angstrom": 2.075, "formation_energy_ev_per_atom": -3.059, "bulk_modulus_gpa": 129.341, "shear_modulus_gpa": 52.74, "failures": [], "structure_from_the_learned_potential": {"cubic_cell_side_angstrom": 10.604, "positions_angstrom": {"Al": [[3.636, 4.74, 1.402], [6.078, 5.31, 3.633], [10.116, 10.264, 8.09], [1.65, 9.226, 6.265]], "O": [[9.735, 5.354, 1.545], [5.781, 1.069, 0.351], [9.346, 0.652, 6.835], [4.014, 8.675, 1.389], [4.959, 2.855, 8.587], [0.055, 3.147, 6.779], [5.41, 1.082, 5.758], [6.297, 10.457, 8.013], [5.924, 8.787, 10.006], [8.838, 9.274, 8.844], [0.487, 5.973, 6.575], [4.622, 9.509, 4.227], [8.331, 7.261, 0.305], [6.746, 6.811, 2.519], [3.448, 9.77, 6.637], [4.321, 6.144, 0.348], [1.947, 5.386, 0.846], [10.397, 0.46, 3.527], [0.655, 0.375, 1.225], [8.298, 1.858, 1.847], [4.546, 3.598, 0.378], [1.768, 7.454, 2.625], [4.091, 1.683, 3.473], [2.405, 10.355, 3.339], [0.636, 8.727, 4.819], [2.202, 2.69, 9.424], [3.372, 10.571, 9.242], [2.826, 5.056, 8.336], [0.154, 0.742, 9.279], [8.63, 7.216, 6.387], [1.891, 5.012, 4.336], [7.627, 5.234, 4.832], [3.233, 0.949, 1.109], [2.586, 3.539, 2.281], [9.363, 8.708, 2.754], [6.563, 5.611, 9.828], [0.056, 6.558, 9.231], [1.726, 2.225, 4.365], [3.373, 2.699, 6.207], [6.774, 4.014, 2.54], [0.344, 2.916, 1.53], [5.636, 6.796, 4.806], [2.509, 7.539, 6.204], [1.371, 0.4, 6.031], [3.072, 7.823, 9.172], [8.209, 1.423, 4.519], [5.315, 4.056, 4.9], [0.601, 8.905, 7.659], [8.718, 10.318, 0.694], [9.859, 3.644, 9.787], [5.6, 4.964, 7.377], [8.47, 4.756, 7.393], [6.506, 9.91, 2.359], [7.365, 2.373, 6.898], [0.966, 8.667, 0.446], [8.203, 1.631, 9.475], [10.072, 6.258, 3.99], [9.984, 3.554, 4.152], [5.544, 7.793, 7.199], [4.375, 5.194, 2.917], [7.727, 9.464, 4.804]], "Zn": [[1.645, 10.367, 10.137], [6.294, 2.683, 1.33], [9.292, 5.575, 10.285], [2.006, 3.279, 7.537], [9.356, 8.22, 4.873], [1.437, 6.853, 4.65], [8.76, 6.772, 2.42], [9.509, 7.554, 8.026], [1.128, 3.984, 10.338], [6.316, 8.4, 3.762], [4.269, 8.033, 5.542], [8.21, 3.161, 3.409], [9.635, 8.653, 0.061]], "Zr": [[8.344, 0.006, 2.89], [9.744, 1.639, 0.359], [0.779, 9.242, 2.689], [3.357, 0.712, 5.185], [3.919, 1.756, 9.967], [9.011, 2.925, 8.017], [7.162, 10.503, 9.897], [10.487, 1.593, 5.193], [1.71, 6.68, 7.992], [4.502, 10.366, 2.346], [4.796, 4.834, 9.242], [6.289, 7.11, 0.501], [4.563, 9.116, 8.352], [0.589, 4.706, 2.679], [5.463, 3.006, 6.597], [2.609, 7.45, 0.708], [7.255, 0.397, 6.152], [6.784, 6.283, 6.449], [1.814, 1.605, 2.405], [3.426, 3.735, 4.181], [9.612, 5.059, 5.636]]}}, "structure_relaxed_by_dft": {"cubic_cell_side_angstrom": 10.598, "positions_angstrom": {"Al": [[3.641, 4.734, 1.403], [6.067, 5.315, 3.627], [10.11, 10.26, 8.083], [1.651, 9.226, 6.27]], "O": [[9.735, 5.367, 1.546], [5.762, 1.045, 0.38], [9.342, 0.647, 6.828], [4.005, 8.688, 1.388], [4.981, 2.844, 8.587], [0.046, 3.144, 6.768], [5.409, 1.07, 5.759], [6.292, 10.454, 8.019], [5.918, 8.774, 10.003], [8.83, 9.283, 8.846], [0.477, 5.983, 6.582], [4.624, 9.521, 4.214], [8.331, 7.258, 0.272], [6.749, 6.808, 2.511], [3.449, 9.763, 6.628], [4.333, 6.14, 0.354], [1.959, 5.378, 0.843], [10.398, 0.455, 3.523], [0.64, 0.371, 1.227], [8.285, 1.866, 1.853], [4.549, 3.591, 0.381], [1.76, 7.434, 2.624], [4.101, 1.688, 3.471], [2.41, 10.354, 3.333], [0.644, 8.729, 4.821], [2.209, 2.678, 9.416], [3.368, 10.565, 9.228], [2.817, 5.042, 8.331], [0.136, 0.761, 9.267], [8.619, 7.213, 6.402], [1.861, 5.004, 4.351], [7.621, 5.228, 4.823], [3.208, 0.957, 1.098], [2.59, 3.537, 2.284], [9.37, 8.703, 2.733], [6.565, 5.603, 9.802], [0.066, 6.554, 9.229], [1.725, 2.229, 4.365], [3.378, 2.696, 6.205], [6.766, 4.033, 2.52], [0.349, 2.928, 1.511], [5.635, 6.796, 4.792], [2.514, 7.535, 6.212], [1.374, 0.402, 6.027], [3.087, 7.804, 9.168], [8.194, 1.418, 4.516], [5.315, 4.054, 4.89], [0.603, 8.903, 7.67], [8.717, 10.317, 0.697], [9.849, 3.64, 9.784], [5.578, 4.958, 7.364], [8.457, 4.749, 7.385], [6.513, 9.899, 2.351], [7.362, 2.362, 6.893], [0.983, 8.669, 0.441], [8.173, 1.644, 9.483], [10.053, 6.269, 4.003], [9.976, 3.544, 4.143], [5.543, 7.788, 7.186], [4.357, 5.203, 2.924], [7.742, 9.453, 4.799]], "Zn": [[1.64, 10.382, 10.128], [6.297, 2.685, 1.319], [9.286, 5.561, 10.272], [1.993, 3.269, 7.526], [9.36, 8.204, 4.877], [1.444, 6.854, 4.649], [8.754, 6.773, 2.43], [9.491, 7.55, 8.042], [1.136, 3.974, 10.332], [6.311, 8.399, 3.758], [4.267, 8.025, 5.521], [8.173, 3.171, 3.437], [9.644, 8.652, 0.075]], "Zr": [[8.339, 0.003, 2.896], [9.726, 1.649, 0.367], [0.788, 9.243, 2.681], [3.37, 0.703, 5.179], [3.932, 1.747, 9.956], [8.999, 2.914, 8.021], [7.159, 10.482, 9.897], [10.481, 1.591, 5.188], [1.712, 6.679, 7.993], [4.507, 10.387, 2.325], [4.794, 4.829, 9.232], [6.301, 7.097, 0.497], [4.562, 9.098, 8.352], [0.59, 4.71, 2.674], [5.462, 2.999, 6.589], [2.617, 7.438, 0.716], [7.251, 0.385, 6.156], [6.782, 6.274, 6.442], [1.799, 1.612, 2.41], [3.417, 3.738, 4.184], [9.618, 5.047, 5.641]]}}, "run_times": ["melt and quench on the learned potential PET-MAD-S 1.6 (with VASP's single points, to correct its pressure), 6 runs (99 to 104 atoms): 7,031 to 8,673 s each on 4 vCPUs (AMD EPYC).", "r²SCAN+rVV10 relaxation in VASP, 6 runs (99 to 104 atoms): 533 to 2,973 s each on 16 vCPUs (AMD EPYC, Intel Xeon).", "r²SCAN response to a field in VASP, 4 runs (99 to 104 atoms): 1,298 to 2,449 s each on 16 vCPUs (AMD EPYC, Intel Xeon).", "r²SCAN+rVV10 force constants in VASP, 4 runs (99 to 104 atoms): 740 to 1,743 s each on 16 vCPUs (AMD EPYC).", "r²SCAN+rVV10 elastic constants in VASP, 6 runs (99 to 104 atoms): 1,644 to 9,402 s each on 16 vCPUs (AMD EPYC, Intel Xeon).", "HSE06 levels in VASP, 4 runs (99 to 104 atoms): 237 to 321 s each on 16 vCPUs (AMD EPYC).", "r²SCAN optical spectrum in VASP, 4 runs (99 to 104 atoms): 753 to 993 s each on 16 vCPUs (AMD EPYC, Intel Xeon)."]}